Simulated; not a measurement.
{"formula": "KMnNpCl6", "space_group": "P-31c", "property": "relaxed structure and formation energy", "method": {"name": "r²SCAN+U (U = 1.7 eV on Mn and 1 eV on Np)", "program": "dft", "known_error": "On 18 oxides and halides of Np and Pu in our tests, each left out of the fit of its elements' energies, it missed measured formation enthalpies by 0.04 eV per atom on average, but, partly against estimated enthalpies, it put some halides 0.05 to 0.27 too low."}, "notes": ["A learned potential took the relaxation's first steps, and DFT finished it. No distortion of lower symmetry was looked for, except any that an order of spins or orbitals brings, so the crystal may be unstable against one.", "The values with spin–orbit coupling rest on a further run, with no atom moved and the spins started along c. All the others leave it out.", "The hull is built from a list of measured and predicted phases of these elements, in the same method. Most of those were relaxed by a learned potential and then loosely by DFT, which in a few left the potential's cell as it was.", "The energies of the metals with a U, and of O₂, F₂ and Cl₂, each have a shift that is fitted to measured formation enthalpies.", "In our tests on halides, partly against estimated enthalpies, the method favoured trivalent Np too much, by up to 0.25 eV per atom, which bears on the energy above the hull.", "The formation energy is relative to bcc K, Mn's fitted energy, Np's fitted energy and Cl₂'s fitted energy.", "Our list of phases has no other structure of this formula, so none was compared.", "The moments on neptunium are the spins alone, without the orbital moment, which opposes the spin and is usually as large or larger. The real moments on neptunium, and their order, may be quite different, or they may vanish.", "Neptunium has no stable isotope, so this crystal is radioactive.", "The formation energy isn't corrected for spin–orbit coupling.", "In our tests on five chlorides and bromides, the gap in r²SCAN with a U was up to 1.5 eV too narrow.", "With spin–orbit coupling a gap in r²SCAN+U is usually too narrow, so it needn't be nearer the real one than the gap without.", "r²SCAN+U can choose the wrong magnetic order, or give one to a crystal that really has none."], "caution": "Some of these results are doubtful; see the notes after them.", "structure": {"cell": {"a": 6.97, "c": 13.251}, "sites": [["K", "2b", 0, 0, 0], ["Mn", "2c", "1/3", "2/3", 0.25], ["Np", "2d", "2/3", "1/3", 0.25], ["Cl", "12i", 0.0229, 0.3771, 0.1395]], "relaxed_in": "r²SCAN+U (U = 1.7 eV on Mn and 1 eV on Np)", "before_relaxation": {"source": "a calculated one from the Alexandria database", "space_group": "P-31c", "cell": {"a": 6.936, "c": 13.699}, "sites": [["K", "2b", 0, 0, 0], ["Mn", "2c", "1/3", "2/3", 0.25], ["Np", "2d", "2/3", "1/3", 0.25], ["Cl", "12i", 0.0209, 0.3796, 0.142]]}}, "values": {"formation_energy_eV_per_atom": -2.111, "energy_above_hull_meV_per_atom": 44, "band_gap_eV": 2.91, "gap_is_direct": false, "least_direct_gap_eV": 2.93, "density_g_per_cm3": 3.24, "volume_Å3_per_atom": 30.97, "magnetic_order": "antiferromagnetic", "kind_of_order_is_decided_in_this_method": false, "net_moment_μB_per_formula_unit": 0.0, "band_gap_with_spin_orbit_eV": 2.75, "dimensions_of_bonding": 3, "is_polar": false, "nearest_neighbours_Å": {"Mn–Cl": 2.56, "Np–Cl": 2.77, "K–Cl": 3.15}, "neighbours": {"K": "6 Cl at 3.15 Å [KCl₆ octahedron]", "Mn": "6 Cl at 2.56 Å [MnCl₆ octahedron, angles 86 to 94°]", "Np": "6 Cl at 2.77 Å [NpCl₆ octahedron, angles 78 to 95°]", "Cl": "1 Mn at 2.56 Å, 1 Np at 2.77 Å and 1 K at 3.15 Å"}, "lowest_mixture_of_other_formulas": [{"formula": "KMnCl3", "space_group": "Pnma", "share_of_atoms": 0.556, "formation_energy_eV_per_atom": -1.909, "structure_is_from": "the Materials Project"}, {"formula": "NpCl3", "space_group": "P6_3/m", "share_of_atoms": 0.444, "formation_energy_eV_per_atom": -2.461, "structure_is_from": "the Materials Project"}], "energy_above_that_mixture_meV_per_atom": 44}, "notes_on_the_results": {"notes": ["Through its 6 Cl, Mn shares edges with 3 Np. Through its 6 Cl, Np shares edges with 3 Mn. That count leaves out K.", "The magnetic order is undecided, since the lowest states are too close to rank with confidence.", "Occupations of the d and f shells' natural orbitals, out of 1 for each spin, with U = 1.7 eV on Mn and 1 eV on Np: Mn, majority 1.00 × 5 and minority 0.09 × 2, 0.02 × 3; Np, majority 1.00 × 2, 0.99 × 2, 0.05, 0.02 × 2 and minority 0.04, 0.03 × 2, 0.01 × 3, 0.00. These 5f orbitals are found without spin–orbit coupling, which would mix them, so the real states are combinations of them.", "The electrons with a U may settle in several states, and this is the lowest that a search found in this cell.", "The band gap is indirect, from A to L. The least direct gap lies at M."]}, "run_times": {"relaxation_and_ground_state": ["The learned potential PET-OMat, first guess at the structure, which DFT may not use (18 atoms): 7 s on 4 vCPUs (Intel Xeon).", "r²SCAN+U single point, 9 runs (18 atoms, spin-polarised): from 53 s (12 k-points, light settings) to 2.4 min (32 k-points) on 4 vCPUs (Intel Xeon), summing to 14 min.", "r²SCAN+U single point, 11 runs (spin-polarised): from 24 s to 1.8 min (both of those: 36 atoms, 16 k-points, light settings) on 16 vCPUs (Intel Xeon), summing to 11 min.", "r²SCAN+U search for the lowest filling of the orbitals, 2 runs (18 atoms, 12 k-points, spin-polarised, light settings): 52 s to 5.9 min each on 4 vCPUs (Intel Xeon).", "r²SCAN+U relaxation (18 atoms, 32 k-points, spin-polarised, 7 steps): 4.6 min on 16 vCPUs (Intel Xeon).", "r²SCAN+U single point with band energies, 3 runs (18 atoms, spin-polarised): from 35 s (12 k-points, bands at 10 k-points) to 2.1 min (75 k-points, bands at 27 k-points) on 16 vCPUs (Intel Xeon), summing to 4.8 min.", "r²SCAN+U+SOC single point with band energies, 2 runs (18 atoms, 12 k-points): 2.4 min (bands at 10 k-points) and 25 min (with a search for the band edges over many further k-points) on 16 vCPUs (Intel Xeon).", "Together these used 14 vCPU-hours."]}}